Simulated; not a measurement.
{"formula": "Cr4SbSe8", "space_group": "R-3m", "property": "plasma frequency and Fermi velocity", "method": {"name": "r²SCAN", "program": "The DFT code and BoltzTraP2 26.3.1", "known_error": "In our tests on 28 metals, its plasma frequencies missed the measured ones by 13% in the median and were mostly too high, most of all in the magnets Fe and FeSn, at 1.7 and 2.6 times the measured."}, "notes": ["BoltzTraP2 interpolated the bands from 1469 irreducible k-points. The sums over the Fermi surface are at 300 K, without spin–orbit coupling. The plasma frequency is Drude's, unscreened. All electrons are taken to have one mean free path λ, which isn't calculated. Correlations that make electrons heavier are left out.", "These are the figures of the magnetic order that is given, and can change much with that order.", "The remaining notes are on the crystal's structure and ground state.", "Without a U, r²SCAN can turn an insulating sulfide or selenide with moments into a metal, as r²SCAN did GaV₄S₈ in our tests, though most such metals had no gap in HSE06 either.", "r²SCAN can give a metal moments that are too large, or that the real one lacks, and can choose the wrong order."], "values": {"plasma_frequency_eV": 1.37, "rms_fermi_velocity_1e5_m_per_s": 1.98, "resistivity_times_mean_free_path_1e-16_ohm_m2": 60.6, "lowest_plasma_frequency_eV": 0.89, "highest_plasma_frequency_eV": 1.55, "resistivity_times_mean_free_path_along_best_axis_1e-16_ohm_m2": 47.3, "resistivity_times_mean_free_path_along_worst_axis_1e-16_ohm_m2": 139, "spin_polarisation_of_current_percent": 90}, "structure": {"cell": {"a": 7.274, "c": 19.778}, "sites": [["Cr", "3a", 0, 0, 0], ["Cr", "9e", 0.5, 0, 0], ["Sb", "3b", 0, 0, 0.5], ["Se", "6c", 0, 0, 0.2609], ["Se", "18h", 0.1658, 0.8342, 0.5945]], "relaxed_in": "r²SCAN", "starting_structure": "a calculated one from the Alexandria database"}, "ground_state": {"method": "r²SCAN", "program": "dft", "energy_above_hull_meV_per_atom": 72, "magnetic_order": "ferromagnetic"}, "notes_on_the_results": {"notes": ["The plasma frequency is 1.55 eV in the ab plane and 0.89 along c, with a root mean square of 1.37.", "The resistivity times λ is 47.3 × 10⁻¹⁶ Ω m² in the ab plane and 139 along c, with a harmonic mean of 60.6.", "The mean plasma frequency is 1.34 eV for the majority spin and 0.31 eV for the minority spin, which add in squares. In these sums the two spins have 0.40 and 0.02 states per eV and atom, with root-mean-square velocities of 1.98 and 1.88 × 10⁵ m/s. With one relaxation time, the current's spin polarisation is 90%, in favour of the majority spin."]}, "run_times": {"this_property": ["r²SCAN single point with band energies, 12 runs (13 atoms, 400 k-points, spin-polarised): from 31 s (bands at 40 k-points) to 93 s (bands at 198 k-points) on 16 vCPUs, summing to 10 min.", "BoltzTraP2, band interpolation and Boltzmann transport, 5 runs (13 atoms): from 4 s (9 bands, 40 irreducible k-points) to 26 s (10 bands, 1,469 irreducible k-points) on 4 vCPUs (AMD EPYC), summing to 44 s.", "Together these used 2.8 vCPU-hours."]}}